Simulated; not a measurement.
{"formula": "TlHgCl3", "space_group": "Pnma", "property": "relaxed structure and ground state", "method": {"name": "r²SCAN", "program": "dft", "spin_orbit_shift_from": {"band gap": "r²SCAN+SOC", "formation energy": "r²SCAN+SOC"}, "in_general": "The crystal is relaxed with density functional theory in a plane-wave PAW code, using r²SCAN, a meta-GGA functional, with spin. DFT starts from a learned potential's guess (PET-MAD or PET-OMat) where that lies near the starting structure, and from the starting structure too where the guess goes far. A few collinear magnetic orders are tried wherever a moment survives, and the relaxation keeps the starting symmetry unless such an order lowers it. All this is at 0 K, for perfectly ordered crystals, without zero-point energy, spin–orbit coupling, a Hubbard U or long-range dispersion forces."}, "structure": {"cell": {"a": 9.26, "b": 4.381, "c": 14.069}, "sites": [["Tl", "4c", 0.0472, 0.25, 0.1646], ["Hg", "4c", 0.3288, 0.25, 0.9535], ["Cl", "4c", 0.2294, 0.25, 0.7965], ["Cl", "4c", 0.3445, 0.25, 0.5164], ["Cl", "4c", 0.4552, 0.25, 0.1035]], "relaxed_in": "r²SCAN", "starting_structure": "a calculated one from the Materials Project", "before_relaxation": {"space_group": "Pnma", "cell": {"a": 9.248, "b": 4.37, "c": 14.073}, "sites": [["Tl", "4c", 0.048, 0.25, 0.1662], ["Hg", "4c", 0.3273, 0.25, 0.9534], ["Cl", "4c", 0.2277, 0.25, 0.7953], ["Cl", "4c", 0.3445, 0.25, 0.5162], ["Cl", "4c", 0.4571, 0.25, 0.1034]]}}, "values": {"volume_Å3_per_atom": 28.53, "density_g_per_cm3": 5.95, "formation_energy_eV_per_atom": -0.978, "cohesive_energy_eV_per_atom": 2.27, "band_gap_eV": 3.06, "least_direct_gap_eV": 3.06, "formation_energy_with_spin_orbit_eV_per_atom": -0.938, "band_gap_with_spin_orbit_eV": 3.03, "magnetic_order": "none"}, "notes_on_the_results": {"notes": ["Relaxed TlHgCl₃: space group Pnma, 20 atoms in the primitive cell, 28.53 Å³ per atom, 5.95 g/cm³", "Neighbours: Tl has 8 Cl at 3.16 to 3.54 Å [1 more Cl at 3.87 Å]. Hg has 6 Cl (2 at 2.39 to 2.41 and 4 at 2.86 to 3.07 Å, the nearest two 174° apart). Cl1 has 1 Hg at 2.39 Å and 4 Tl (2 at 3.41 and 2 at 3.54 Å). Cl2 has 2 Hg at 2.86 Å (100° apart) and 3 Tl (1 at 3.16 and 2 at 3.19 Å). Cl3 has 3 Hg (1 at 2.41 and 2 at 3.07 Å) and 1 Tl at 3.37 Å. The shortest Tl–Hg distance is 3.95 Å.", "Formation energy: −0.978 eV per atom, from hcp Tl (space group P6_3/mmc), solid Hg (space group R-3m) and Cl₂ molecules.", "Magnetism: no moments survive from a start with parallel spins.", "Band gap (r²SCAN): 3.06 eV, direct, at the zone-boundary point k = (0, 0, 0.5). The valence bands are as high at a point near k = (0.17, 0, 0.11), to within 0.01 eV. Here k is in the reciprocal axes of the conventional cell.", "Band gap in r²SCAN, with spin–orbit coupling: 3.03 eV, against 3.06 eV without it. With it the gap is direct, or nearly so.", "In r²SCAN the coupling raises the formation energy by 0.040 eV per atom, to −0.938."]}, "run_times": {"this_calculation": ["r²SCAN single point, 2 runs (20 atoms): 8 s (12 k-points) and 15 s (16 k-points, spin-polarised) on 4 vCPUs (AMD EPYC).", "r²SCAN relaxation, 2 runs (20 atoms): 16 s (72 k-points, 2 steps) and 20 s (16 k-points, 10 steps) on 16 vCPUs (Intel Xeon).", "r²SCAN single point with band energies, 2 runs (20 atoms, 16 k-points): 14 s (bands at 25 k-points) and 18 s (bands at 60 k-points) on 16 vCPUs (Intel Xeon).", "r²SCAN single point with band energies (20 atoms, 16 k-points, bands at 9 k-points): 13 s on 4 vCPUs (AMD EPYC).", "r²SCAN+SOC single point with band energies (20 atoms, 12 k-points, bands at 11 k-points): 37 s on 16 vCPUs (AMD EPYC).", "Together these used 30 vCPU-minutes."]}}